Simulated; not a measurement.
{"material": "amorphous SiO₂/largely crystalline HfO₂ with an oxide layer of 50% Mg and 50% Sc, at 10.9×10¹⁴ cations/cm²", "family": "thinner and thicker dipole layers between amorphous silica and largely crystalline hafnia", "design": {"dopant": "Sc", "codopant": "Mg", "share": 50, "cations": 12}, "added_cations_1e14_per_cm2": {"Mg": 5.44, "Sc": 5.44}, "method": "Learned potentials made this structure. NEP89 quenched the two films, and PET-MAD relaxed them, and then, with every mass set to 25 u, melted the middle of the stack at 5000 K, held it at 3200 K for 4.5 ps, cooled it to 1400 K in 9 ps and then to 100 K, and relaxed it. r²SCAN at 500 eV (PAW, Γ point, dipole correction) then relaxed it for up to 12 steps, towards 0.12 eV/Å. Atoms tagged 0 stayed where the potentials put them, and those tagged 2 moved as one body. The undoped stacks' and crystalline oxides' values were calculated beforehand in the DFT code, with the same PAW files. A threshold shift is the vacuum step of a blank, which is the same stack with a layer of HfO₂, less this stack's. The blank's layer has as many cations as this one. What HSE06 adds to the blank is taken from a blank with eight. No cell was tested for whether bonds still join the silica to the hafnia.", "check_against_measurements": "At this dose the method failed its check. With La, Al and Y, mean shifts from the blank were 0.37 V off, where predicting no shift gives 0.29, though the three came out in the measured order. From the stack with no layer, which wasn't the check's zero, they were 0.20 V off. The measured values were interpolated or scaled from other doses, and the other elements and quantities are unchecked at this one. Measured with Mg alone, in other stacks: −0.2 V (Ritzenthaler et al., ICICDT 2015) and −0.5 V (Sato et al., VLSI Symposium 2008), both at unknown doses. Measured with Sc alone, in other stacks: −0.05 V for a whole film of its oxide, with fixed charge taken out (Adachi et al., ECS Transactions 11(4), 157, 2007).", "limits": "There is no silicon channel, gate metal or fixed charge, and the layer was put at the interface by hand. The potentials have no explicit long-range electrostatics. PET-MAD's energies favour large dipoles more than r²SCAN's do, so it probably exaggerates differences between layers. The slab's free faces can set its gap. The melt's height is fixed by an assumed volume for each oxide, which the added thickness mostly repeats.", "note": "This is one small glass. Its step scatters from glass to glass by 0.6 to 1.2 V, depending on the layer, so only the mean of many is a prediction. A state's shares are as the DFT code divides it among the atoms, and another division would give other shares.", "zero_of_the_shifts": "The blank only adds HfO₂ to HfO₂, which should shift nothing, yet its vacuum step lies 0.41 ± 0.05 V from that of the stack with no layer, for an unknown cause. So the zero of these shifts is unsure by about that much, and those from the blank were mostly more negative than the measured ones.", "threshold_shift_of_all_cells_V": {"mean": -0.558, "standard_error": 0.078, "cells": 127, "mean_from_the_stack_with_no_layer": -0.146}, "r2SCAN": {"vacuum_step_hafnia_less_silica_eV": 1.087, "slab_gap_eV": 3.132, "highest_filled_state_shares": {"O": 0.95, "Si": 0.0, "Hf": 0.05, "Sc": 0.0, "Mg": 0.0}, "lowest_empty_state_shares": {"O": 0.68, "Si": 0.26, "Hf": 0.0, "Sc": 0.0, "Mg": 0.06}, "threshold_shift_V": -2.879, "largest_force_left_eV_per_angstrom": 0.038, "dopants": {"Mg": {"effective_coordination_number": 4.1, "oxygen_bond_angstrom": 2.008, "share_of_its_oxygens_on_Si": 0.46, "share_of_its_oxygens_on_Hf": 0.62}, "Sc": {"effective_coordination_number": 4.92, "oxygen_bond_angstrom": 2.051, "share_of_its_oxygens_on_Si": 0.31, "share_of_its_oxygens_on_Hf": 0.73}}, "Si_O_Si_bridges": 38, "oxygens_on_one_Si": 20, "O_O_bonds": 0}, "structure_from_the_learned_potentials": {"cell_angstrom": [10.5, 10.5, 29.0], "elements": "O O O O O O Si Si Si O O O Si O Si Si Si Si O O O O O Si O O O Si O O Si O O O Si O O O Si O O Si O O O O O Si Si O Si O O O O O Si O O Si O Si O Si Si Si O O Si O O O O Hf Hf O Hf Hf O O Hf O O O Hf O O O O O O O Hf O Hf O O O O O Hf Hf O O O Hf Hf Hf O Hf O Hf O O O Hf O Hf O O O O O Hf O O O O O Hf O O Hf O Hf O O O Hf O O Hf Hf O Sc O O O O Sc O Sc Mg O O O O O O Sc O O O Sc Mg Mg Mg Mg Mg O Sc", "tags": "110011000000110100011000011101011011011011000001000010111000010101010111122221121222212121222121212221222112111121121212212111122212111111112212111111111111111111111111111", "positions_angstrom": [[8.641, 4.18, 11.716], [3.431, 5.406, 12.337], [2.245, 6.961, 5.856], [9.739, 0.756, 5.07], [10.212, 10.079, 17.374], [7.326, 10.284, 9.903], [4.377, 3.445, 6.638], [8.325, 4.834, 6.418], [2.793, 5.748, 6.785], [3.972, 4.904, 6.006], [1.731, 2.239, 8.708], [9.006, 8.667, 5.398], [4.662, 8.858, 11.388], [6.077, 8.08, 11.45], [6.05, 4.673, 8.646], [7.951, 0.376, 11.309], [5.438, 9.182, 6.474], [8.047, 7.608, 6.195], [8.058, 1.578, 6.841], [2.468, 3.629, 10.914], [2.157, 3.482, 13.687], [2.16, 9.079, 7.607], [0.265, 2.458, 6.646], [9.608, 6.411, 8.429], [4.755, 3.789, 8.198], [7.034, 3.756, 9.619], [2.959, 8.596, 15.264], [0.569, 10.362, 11.12], [3.973, 8.956, 5.799], [0.011, 3.481, 10.106], [6.451, 1.424, 6.718], [7.337, 1.897, 11.484], [3.391, 1.001, 14.346], [10.213, 9.863, 7.277], [9.98, 4.724, 10.997], [0.668, 5.106, 12.048], [1.187, 9.284, 5.199], [5.685, 5.927, 9.574], [0.005, 0.639, 16.133], [9.506, 5.06, 7.531], [9.466, 5.976, 10.002], [10.321, 3.582, 16.642], [5.422, 9.258, 8.117], [1.712, 4.614, 7.256], [3.032, 2.526, 6.524], [6.487, 8.022, 6.068], [5.645, 2.652, 6.006], [2.157, 4.389, 12.378], [9.346, 2.083, 5.98], [3.34, 6.514, 8.097], [2.411, 8.58, 6.071], [6.914, 4.845, 7.265], [7.617, 10.069, 12.635], [8.411, 7.38, 7.804], [0.748, 9.511, 9.708], [9.539, 0.39, 11.09], [1.394, 2.625, 10.218], [0.404, 7.352, 8.2], [8.251, 6.157, 5.481], [1.647, 2.975, 7.279], [6.047, 0.08, 5.915], [3.173, 7.768, 16.622], [5.942, 1.275, 8.251], [7.236, 3.479, 11.216], [10.173, 9.781, 5.656], [5.892, 10.461, 9.216], [8.738, 3.546, 5.496], [4.738, 10.189, 10.31], [0.667, 8.96, 8.221], [6.116, 4.388, 11.971], [7.779, 7.268, 15.396], [1.404, 1.263, 11.04], [3.007, 6.443, 19.349], [1.742, 4.629, 22.398], [8.739, 4.623, 22.404], [10.49, 0.488, 22.106], [10.495, 7.212, 23.499], [7.12, 8.227, 19.804], [5.174, 9.719, 20.04], [6.993, 5.738, 22.119], [6.505, 8.233, 16.642], [6.993, 0.489, 22.113], [5.244, 6.069, 23.93], [10.474, 3.209, 21.915], [3.491, 1.96, 23.499], [7.148, 6.901, 18.125], [1.74, 0.82, 23.916], [4.264, 9.422, 12.82], [5.239, 3.257, 23.884], [1.733, 9.394, 20.154], [1.75, 8.512, 23.862], [3.509, 8.462, 21.911], [10.486, 1.961, 23.498], [10.189, 4.156, 18.168], [3.5, 7.215, 23.498], [1.613, 0.904, 16.358], [8.746, 8.51, 23.876], [0.264, 6.64, 18.756], [1.746, 6.073, 23.922], [1.734, 3.259, 23.865], [5.246, 9.874, 22.394], [8.821, 0.536, 18.719], [8.742, 0.814, 23.924], [3.495, 0.489, 22.104], [5.25, 8.511, 23.874], [7.002, 3.148, 19.716], [5.333, 0.545, 18.444], [5.245, 4.624, 22.407], [6.806, 4.481, 14.775], [3.618, 3.109, 19.781], [2.836, 8.801, 17.917], [6.179, 3.143, 16.224], [5.237, 0.814, 23.922], [8.807, 9.691, 20.194], [9.952, 0.226, 14.725], [6.989, 1.961, 23.506], [6.744, 1.658, 15.029], [8.741, 9.874, 22.397], [8.033, 6.633, 12.746], [8.748, 6.067, 23.928], [3.499, 3.21, 21.918], [7.224, 9.542, 18.165], [3.497, 5.736, 22.114], [3.566, 8.227, 19.831], [3.251, 1.225, 18.85], [0.314, 1.275, 19.163], [4.602, 1.866, 16.623], [8.733, 3.258, 23.882], [6.987, 3.207, 21.921], [1.744, 9.878, 22.391], [3.664, 4.24, 18.155], [10.492, 5.735, 22.113], [1.712, 5.323, 18.251], [8.67, 7.126, 20.198], [1.679, 0.1, 18.428], [1.454, 3.629, 16.524], [1.754, 4.036, 20.093], [5.047, 9.806, 16.872], [5.133, 5.066, 13.684], [5.246, 4.447, 20.269], [10.489, 8.46, 21.913], [6.998, 7.214, 23.506], [2.88, 2.612, 15.439], [6.999, 8.459, 21.916], [5.132, 5.709, 18.587], [8.572, 4.474, 20.243], [6.712, 9.5, 14.996], [9.583, 4.531, 15.608], [1.133, 9.556, 12.351], [6.913, 8.146, 13.442], [3.612, 7.882, 10.606], [8.38, 5.67, 14.496], [10.323, 3.05, 19.956], [4.725, 7.193, 16.953], [8.562, 1.948, 20.037], [2.251, 6.454, 16.689], [5.405, 6.892, 13.968], [5.352, 7.213, 19.94], [6.647, 4.241, 17.938], [2.534, 9.756, 13.754], [4.413, 3.946, 15.226], [7.039, 1.648, 17.986], [9.722, 2.037, 16.625], [8.886, 5.802, 18.769], [8.063, 0.353, 14.389], [3.818, 5.941, 10.354], [3.678, 8.294, 8.765], [10.392, 8.091, 20.033], [6.965, 6.378, 11.125], [5.362, 1.964, 19.947], [5.163, 0.341, 15.187]]}, "structure_after_r2SCAN": {"cell_angstrom": [10.5, 10.5, 29.0], "elements": "O O O O O O Si Si Si O O O Si O Si Si Si Si O O O O O Si O O O Si O O Si O O O Si O O O Si O O Si O O O O O Si Si O Si O O O O O Si O O Si O Si O Si Si Si O O Si O O O O Hf Hf O Hf Hf O O Hf O O O Hf O O O O O O O Hf O Hf O O O O O Hf Hf O O O Hf Hf Hf O Hf O Hf O O O Hf O Hf O O O O O Hf O O O O O Hf O O Hf O Hf O O O Hf O O Hf Hf O Sc O O O O Sc O Sc Mg O O O O O O Sc O O O Sc Mg Mg Mg Mg Mg O Sc", "tags": "110011000000110100011000011101011011011011000001000010111000010101010111122221121222212121222121212221222112111121121212212111122212111111112212111111111111111111111111111", "positions_angstrom": [[8.598, 4.225, 11.729], [3.352, 5.484, 12.224], [2.245, 6.961, 5.856], [9.739, 0.756, 5.07], [9.818, 10.413, 17.233], [7.199, 10.304, 9.93], [4.377, 3.445, 6.638], [8.325, 4.834, 6.418], [2.793, 5.748, 6.785], [3.972, 4.904, 6.006], [1.731, 2.239, 8.708], [9.006, 8.667, 5.398], [4.411, 8.972, 11.362], [5.843, 8.231, 11.42], [6.05, 4.673, 8.646], [7.861, 0.481, 11.271], [5.438, 9.182, 6.474], [8.047, 7.608, 6.195], [8.058, 1.578, 6.841], [2.394, 3.633, 10.916], [1.925, 3.691, 13.66], [2.16, 9.079, 7.607], [0.265, 2.458, 6.646], [9.608, 6.411, 8.429], [4.755, 3.789, 8.198], [7.033, 3.797, 9.62], [2.627, 8.905, 15.154], [0.407, 10.41, 11.069], [3.973, 8.956, 5.799], [-0.051, 3.477, 10.093], [6.451, 1.424, 6.718], [7.217, 1.985, 11.484], [3.067, 1.277, 14.265], [10.213, 9.863, 7.277], [9.916, 4.744, 10.967], [0.621, 5.238, 11.918], [1.187, 9.284, 5.199], [5.638, 5.962, 9.518], [-0.342, 0.96, 16.0], [9.506, 5.06, 7.531], [9.43, 5.984, 9.972], [10.019, 3.883, 16.515], [5.422, 9.258, 8.117], [1.712, 4.614, 7.256], [3.032, 2.526, 6.524], [6.487, 8.022, 6.068], [5.645, 2.652, 6.006], [2.06, 4.503, 12.314], [9.346, 2.083, 5.98], [3.34, 6.514, 8.097], [2.411, 8.58, 6.071], [6.914, 4.845, 7.265], [7.559, 10.169, 12.587], [8.411, 7.38, 7.804], [0.685, 9.54, 9.688], [9.423, 0.533, 10.914], [1.338, 2.626, 10.218], [0.404, 7.352, 8.2], [8.251, 6.157, 5.481], [1.647, 2.975, 7.279], [6.047, 0.08, 5.915], [2.796, 8.083, 16.522], [5.942, 1.275, 8.251], [7.172, 3.578, 11.237], [10.173, 9.781, 5.656], [5.792, 10.484, 9.222], [8.738, 3.546, 5.496], [4.538, 10.246, 10.195], [0.667, 8.96, 8.221], [6.048, 4.52, 11.928], [7.5, 7.58, 15.308], [1.335, 1.256, 11.034], [2.65, 6.776, 19.176], [1.293, 5.017, 22.264], [8.29, 5.01, 22.27], [10.041, 0.875, 21.972], [10.047, 7.6, 23.365], [6.713, 8.587, 19.688], [4.724, 10.07, 19.893], [6.544, 6.126, 21.985], [6.131, 8.538, 16.532], [6.544, 0.876, 21.979], [4.796, 6.456, 23.796], [10.026, 3.597, 21.781], [3.043, 2.347, 23.365], [6.765, 7.252, 18.008], [1.291, 1.207, 23.782], [3.945, 9.655, 12.711], [4.79, 3.645, 23.75], [1.302, 9.734, 20.013], [1.302, 8.9, 23.728], [3.06, 8.849, 21.777], [10.038, 2.348, 23.364], [9.76, 4.508, 17.995], [3.051, 7.602, 23.364], [1.263, 1.205, 16.229], [8.297, 8.897, 23.742], [-0.123, 6.973, 18.665], [1.297, 6.46, 23.788], [1.285, 3.647, 23.731], [4.797, 10.262, 22.26], [8.415, 0.892, 18.584], [8.293, 1.202, 23.79], [3.046, 0.876, 21.97], [4.801, 8.898, 23.74], [6.591, 3.519, 19.61], [4.92, 0.881, 18.293], [4.796, 5.011, 22.273], [6.628, 4.73, 14.763], [3.201, 3.444, 19.657], [2.459, 9.138, 17.792], [5.896, 3.388, 16.174], [4.788, 1.202, 23.788], [8.367, 10.073, 20.067], [9.636, 0.556, 14.576], [6.54, 2.348, 23.372], [6.395, 1.929, 14.881], [8.292, 10.261, 22.263], [7.858, 6.825, 12.671], [8.3, 6.455, 23.794], [3.051, 3.598, 21.784], [6.828, 9.891, 18.032], [3.048, 6.124, 21.98], [3.165, 8.569, 19.72], [2.829, 1.569, 18.706], [-0.088, 1.635, 19.014], [4.276, 2.134, 16.537], [8.284, 3.645, 23.748], [6.539, 3.595, 21.787], [1.295, 10.266, 22.257], [3.28, 4.542, 18.014], [10.043, 6.123, 21.979], [1.32, 5.661, 18.131], [8.264, 7.5, 20.084], [1.27, 0.428, 18.32], [1.151, 3.894, 16.492], [1.333, 4.386, 19.931], [4.691, 10.095, 16.728], [5.0, 5.243, 13.644], [4.805, 4.794, 20.143], [10.041, 8.848, 21.779], [6.549, 7.602, 23.372], [2.598, 2.875, 15.434], [6.55, 8.846, 21.782], [4.713, 6.042, 18.469], [8.152, 4.844, 20.113], [6.363, 9.765, 14.848], [9.45, 4.816, 15.371], [0.796, 9.575, 12.337], [6.729, 8.353, 13.402], [3.429, 7.935, 10.566], [8.176, 5.969, 14.455], [9.903, 3.413, 19.823], [4.342, 7.499, 16.816], [8.148, 2.311, 19.882], [1.838, 6.794, 16.557], [5.19, 7.085, 13.865], [4.948, 7.568, 19.806], [6.258, 4.593, 17.834], [2.209, 10.037, 13.673], [4.172, 4.198, 15.142], [6.657, 1.991, 17.798], [9.371, 2.365, 16.464], [8.485, 6.171, 18.658], [7.737, 0.628, 14.304], [3.739, 6.002, 10.286], [3.683, 8.32, 8.75], [9.986, 8.446, 19.915], [6.762, 6.526, 11.121], [4.963, 2.308, 19.765], [4.83, 0.609, 15.044]]}, "run_times": ["melt and quench of 2 cells with the learned potential PET-MAD, 64 runs (171 atoms): 2,186 to 6,576 s each on 4 vCPUs (AMD EPYC, Intel Xeon).", "r²SCAN relaxation, 127 runs (171 atoms): 106 to 808 s each on 16 vCPUs (AMD EPYC, Intel Xeon).", "HSE06 single point, 4 runs (171 atoms): 643 to 748 s each on 16 vCPUs (AMD EPYC)."]}